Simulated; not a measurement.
{"material": "amorphous Ta₀.₈Y₀.₂O₂.₃ on GaN", "family": "amorphous insulators on GaN and silicon carbide", "design": {"channel": "GaN", "host": "Ta", "guest": "Y", "share": 0.2, "nitrogen": 0}, "what": "one periodic stack of amorphous Ta₀.₈Y₀.₂O₂.₃ and GaN(0001), with two interfaces", "formula": "Ga120Ta24Y6H18N120O78", "method": "Quenched from the melt with the learned potential PET-MAD, and partly relaxed in r²SCAN with the channel's inner planes held. The barriers use this stack's line-up, HSE06 edges for the channel, and dielectric-dependent PBE0 edges for the vibrating glass. The channel is two mirrored halves, whose backs are capped with hydrogen and face each other across a gap.", "check_against_measurements": {"summary": "Barriers for holes were compared with 18 photoemission values from three groups, mostly of simple oxides on GaN. A change of insulator within one group's values was 0.63 eV off, against 1.03 eV for predicting no change, but among the metal oxides alone it was hardly better than predicting no change. Barriers for electrons failed the same check (1.6 eV off, no better than no change), and oxynitrides, the interface's own dipole and the other properties are unchecked.", "properties": {"barrier for holes": {"bar": "missed, with an error in a change of 0.63 eV, where 0.5 was allowed and predicting no change gives 1.03", "least_change_taken_as_resolved": "0.65 eV"}}, "failed": {"barrier for electrons": "an error in a change of 1.63 eV, against a bar of 0.50 and 1.60 for predicting no change"}}, "known_limit": "Against 12 measured cases on GaN and SiC, ten of this method's conduction edges were within about 0.8 eV, as often high as low. MgO's was about 3 eV too low, and that of an oxide of Al and Ti 1.5 eV too high. So a change in the barrier for electrons between insulators was no better than predicting none.", "caveats": ["By our own rule, a cell is partly crystallised if its cations' strongest Bragg peak is over half a perfect crystal's. Glassy ones have 0.15 to 0.4 of it, and some lie between.", "The hybrid's gaps of these glasses can miss those of real films by about 2 eV either way. Silica's is 9.9 eV against a measured 8.9 (Afanas'ev and Stesmans, 2000), and MgO's barriers on GaN are 2.3 eV for holes and 0.1 for electrons, against a measured 1.2 and 2.8 (Supardan and colleagues, 2019)."], "against_photoemission": "This very pair wasn't compared. In the check's Ta₂O₅ on GaN, the insulator's conduction edge over the channel's valence edge is 0.78 eV above one group's measured value, and the barrier for holes is 0.44 eV above one group's measured value. This design may miss by another amount.", "quench_ps": 13.8, "partly_crystallised": false, "strongest_bragg_peak_of_the_cations": 0.27, "barriers_ev": {"electrons": 0.936, "holes": 1.477}, "r2scan_gap_at_one_k_point_ev": 1.902, "largest_force_left_ev_angstrom": 0.046, "structure_from_learned_potential": {"lattice_angstrom": [[9.567, 5.524, 0.0], [-9.567, 5.524, 0.0], [0.0, 0.0, 46.364]], "sites_fractional": [["Ga", 0.9959, 0.4981, 0.6042], ["Ga", 0.1698, 0.8339, 0.6076], ["Ga", 0.9983, 0.0007, 0.6068], ["Ga", 0.1634, 0.3378, 0.6067], ["Ga", 0.3293, 0.6629, 0.6067], ["Ga", 0.3319, 0.168, 0.6044], ["Ga", 0.5026, 0.5009, 0.6043], ["Ga", 0.6655, 0.8276, 0.6046], ["Ga", 0.4977, 0.0024, 0.6051], ["Ga", 0.6624, 0.3319, 0.6027], ["Ga", 0.8306, 0.6595, 0.6067], ["Ga", 0.8246, 0.1571, 0.6053], ["N", 0.1643, 0.6647, 0.5916], ["N", 0.33, 0.0007, 0.5907], ["N", 0.1635, 0.1691, 0.5927], ["N", 0.333, 0.5001, 0.5916], ["N", 0.4975, 0.8317, 0.5929], ["N", 0.4974, 0.3331, 0.5899], ["N", 0.669, 0.6647, 0.5903], ["N", 0.8318, 0.9951, 0.5906], ["N", 0.664, 0.1653, 0.5905], ["N", 0.8312, 0.497, 0.5903], ["N", 0.9995, 0.8318, 0.5941], ["N", 0.9931, 0.3279, 0.5921], ["Ga", 0.1668, 0.667, 0.5497], ["Ga", 0.3325, 0.9998, 0.5493], ["Ga", 0.1659, 0.1671, 0.55], ["Ga", 0.3332, 0.5002, 0.5496], ["Ga", 0.4996, 0.8329, 0.55], ["Ga", 0.4995, 0.3334, 0.5486], ["Ga", 0.6675, 0.6664, 0.549], ["Ga", 0.8335, 0.9992, 0.5492], ["Ga", 0.6665, 0.1662, 0.5489], ["Ga", 0.8333, 0.5002, 0.5488], ["Ga", 0.0001, 0.8331, 0.5507], ["Ga", 0.999, 0.3323, 0.5497], ["N", 0.0, 0.5, 0.5353], ["N", 0.1667, 0.8333, 0.5353], ["N", 0.0, 0.0, 0.5353], ["N", 0.1667, 0.3333, 0.5353], ["N", 0.3333, 0.6667, 0.5353], ["N", 0.3333, 0.1667, 0.5353], ["N", 0.5, 0.5, 0.5353], ["N", 0.6667, 0.8333, 0.5353], ["N", 0.5, 0.0, 0.5353], ["N", 0.6667, 0.3333, 0.5353], ["N", 0.8333, 0.6667, 0.5353], ["N", 0.8333, 0.1667, 0.5353], ["Ga", 0.0, 0.5, 0.4931], ["Ga", 0.1667, 0.8333, 0.4931], ["Ga", 0.0, 0.0, 0.4931], ["Ga", 0.1667, 0.3333, 0.4931], ["Ga", 0.3333, 0.6667, 0.4931], ["Ga", 0.3333, 0.1667, 0.4931], ["Ga", 0.5, 0.5, 0.4931], ["Ga", 0.6667, 0.8333, 0.4931], ["Ga", 0.5, 0.0, 0.4931], ["Ga", 0.6667, 0.3333, 0.4931], ["Ga", 0.8333, 0.6667, 0.4931], ["Ga", 0.8333, 0.1667, 0.4931], ["N", 0.1667, 0.6667, 0.4793], ["N", 0.3333, 1.0, 0.4793], ["N", 0.1667, 0.1667, 0.4793], ["N", 0.3333, 0.5, 0.4793], ["N", 0.5, 0.8333, 0.4793], ["N", 0.5, 0.3333, 0.4793], ["N", 0.6667, 0.6667, 0.4793], ["N", 0.8333, 1.0, 0.4793], ["N", 0.6667, 0.1667, 0.4793], ["N", 0.8333, 0.5, 0.4793], ["N", 0.0, 0.8333, 0.4793], ["N", 1.0, 0.3333, 0.4793], ["Ga", 0.1667, 0.6667, 0.4371], ["Ga", 0.3333, 1.0, 0.4371], ["Ga", 0.1667, 0.1667, 0.4371], ["Ga", 0.3333, 0.5, 0.4371], ["Ga", 0.5, 0.8333, 0.4371], ["Ga", 0.5, 0.3333, 0.4371], ["Ga", 0.6667, 0.6667, 0.4371], ["Ga", 0.8333, 1.0, 0.4371], ["Ga", 0.6667, 0.1667, 0.4371], ["Ga", 0.8333, 0.5, 0.4371], ["Ga", 0.0, 0.8333, 0.4371], ["Ga", 1.0, 0.3333, 0.4371], ["N", 0.0, 0.5, 0.4233], ["N", 0.1667, 0.8333, 0.4233], ["N", 0.0, 0.0, 0.4233], ["N", 0.1667, 0.3333, 0.4233], ["N", 0.3333, 0.6667, 0.4233], ["N", 0.3333, 0.1667, 0.4233], ["N", 0.5, 0.5, 0.4233], ["N", 0.6667, 0.8333, 0.4233], ["N", 0.5, 0.0, 0.4233], ["N", 0.6667, 0.3333, 0.4233], ["N", 0.8333, 0.6667, 0.4233], ["N", 0.8333, 0.1667, 0.4233], ["Ga", 0.0, 0.5, 0.3811], ["Ga", 0.1667, 0.8333, 0.3811], ["Ga", 0.0, 0.0, 0.3811], ["Ga", 0.1667, 0.3333, 0.3811], ["Ga", 0.3333, 0.6667, 0.3811], ["Ga", 0.3333, 0.1667, 0.3811], ["Ga", 0.5, 0.5, 0.3811], ["Ga", 0.6667, 0.8333, 0.3811], ["Ga", 0.5, 0.0, 0.3811], ["Ga", 0.6667, 0.3333, 0.3811], ["Ga", 0.8333, 0.6667, 0.3811], ["Ga", 0.8333, 0.1667, 0.3811], ["N", 0.1667, 0.6667, 0.3673], ["N", 0.3333, 1.0, 0.3673], ["N", 0.1667, 0.1667, 0.3673], ["N", 0.3333, 0.5, 0.3673], ["N", 0.5, 0.8333, 0.3673], ["N", 0.5, 0.3333, 0.3673], ["N", 0.6667, 0.6667, 0.3673], ["N", 0.8333, 1.0, 0.3673], ["N", 0.6667, 0.1667, 0.3673], ["N", 0.8333, 0.5, 0.3673], ["N", 0.0, 0.8333, 0.3673], ["N", 1.0, 0.3333, 0.3673], ["H", 0.3333, 1.0, 0.3453], ["H", 0.1667, 0.1667, 0.3453], ["H", 0.3333, 0.5, 0.3453], ["H", 0.5, 0.8333, 0.3453], ["H", 0.6667, 0.6667, 0.3453], ["H", 0.6667, 0.1667, 0.3453], ["H", 0.8333, 0.5, 0.3453], ["H", 0.0, 0.8333, 0.3453], ["H", 1.0, 0.3333, 0.3453], ["Ga", 0.0032, 0.5022, 0.0001], ["Ga", 0.1692, 0.8373, 0.0026], ["Ga", 0.0016, 0.999, 0.0029], ["Ga", 0.1674, 0.3336, 0.0033], ["Ga", 0.3322, 0.6675, 0.0009], ["Ga", 0.3372, 0.1711, 0.9973], ["Ga", 0.4972, 0.5059, 0.9964], ["Ga", 0.6675, 0.836, 0.0012], ["Ga", 0.5043, 0.0051, 0.9999], ["Ga", 0.6681, 0.3356, 0.0], ["Ga", 0.8379, 0.6694, 0.0004], ["Ga", 0.8365, 0.1718, 0.0022], ["N", 0.1663, 0.6687, 0.0142], ["N", 0.3379, 0.0049, 0.0135], ["N", 0.1693, 0.1662, 0.0141], ["N", 0.3341, 0.5019, 0.0145], ["N", 0.5003, 0.8361, 0.0136], ["N", 0.5031, 0.3414, 0.012], ["N", 0.6685, 0.6681, 0.0124], ["N", 0.8354, 0.0036, 0.0148], ["N", 0.6693, 0.1709, 0.0145], ["N", 0.8355, 0.5017, 0.0136], ["N", 0.0005, 0.8331, 0.0156], ["N", 0.0011, 0.3372, 0.0153], ["Ga", 0.1664, 0.6664, 0.0562], ["Ga", 0.3347, 0.0017, 0.0557], ["Ga", 0.1679, 0.1664, 0.0562], ["Ga", 0.3346, 0.5007, 0.0561], ["Ga", 0.4999, 0.8341, 0.0559], ["Ga", 0.5003, 0.3349, 0.0547], ["Ga", 0.6664, 0.6658, 0.0552], ["Ga", 0.8335, 0.0005, 0.0566], ["Ga", 0.6668, 0.1674, 0.0563], ["Ga", 0.8337, 0.4999, 0.0558], ["Ga", 0.9995, 0.8326, 0.057], ["Ga", 0.9999, 0.3341, 0.0568], ["N", 0.0, 0.5, 0.0698], ["N", 0.1667, 0.8333, 0.0698], ["N", 0.0, 0.0, 0.0698], ["N", 0.1667, 0.3333, 0.0698], ["N", 0.3333, 0.6667, 0.0698], ["N", 0.3333, 0.1667, 0.0698], ["N", 0.5, 0.5, 0.0698], ["N", 0.6667, 0.8333, 0.0698], ["N", 0.5, 0.0, 0.0698], ["N", 0.6667, 0.3333, 0.0698], ["N", 0.8333, 0.6667, 0.0698], ["N", 0.8333, 0.1667, 0.0698], ["Ga", 0.0, 0.5, 0.112], ["Ga", 0.1667, 0.8333, 0.112], ["Ga", 0.0, 0.0, 0.112], ["Ga", 0.1667, 0.3333, 0.112], ["Ga", 0.3333, 0.6667, 0.112], ["Ga", 0.3333, 0.1667, 0.112], ["Ga", 0.5, 0.5, 0.112], ["Ga", 0.6667, 0.8333, 0.112], ["Ga", 0.5, 0.0, 0.112], ["Ga", 0.6667, 0.3333, 0.112], ["Ga", 0.8333, 0.6667, 0.112], ["Ga", 0.8333, 0.1667, 0.112], ["N", 0.1667, 0.6667, 0.1258], ["N", 0.3333, 1.0, 0.1258], ["N", 0.1667, 0.1667, 0.1258], ["N", 0.3333, 0.5, 0.1258], ["N", 0.5, 0.8333, 0.1258], ["N", 0.5, 0.3333, 0.1258], ["N", 0.6667, 0.6667, 0.1258], ["N", 0.8333, 1.0, 0.1258], ["N", 0.6667, 0.1667, 0.1258], ["N", 0.8333, 0.5, 0.1258], ["N", 0.0, 0.8333, 0.1258], ["N", 1.0, 0.3333, 0.1258], ["Ga", 0.1667, 0.6667, 0.168], ["Ga", 0.3333, 1.0, 0.168], ["Ga", 0.1667, 0.1667, 0.168], ["Ga", 0.3333, 0.5, 0.168], ["Ga", 0.5, 0.8333, 0.168], ["Ga", 0.5, 0.3333, 0.168], ["Ga", 0.6667, 0.6667, 0.168], ["Ga", 0.8333, 1.0, 0.168], ["Ga", 0.6667, 0.1667, 0.168], ["Ga", 0.8333, 0.5, 0.168], ["Ga", 0.0, 0.8333, 0.168], ["Ga", 1.0, 0.3333, 0.168], ["N", 0.0, 0.5, 0.1819], ["N", 0.1667, 0.8333, 0.1819], ["N", 0.0, 0.0, 0.1819], ["N", 0.1667, 0.3333, 0.1819], ["N", 0.3333, 0.6667, 0.1819], ["N", 0.3333, 0.1667, 0.1819], ["N", 0.5, 0.5, 0.1819], ["N", 0.6667, 0.8333, 0.1819], ["N", 0.5, 0.0, 0.1819], ["N", 0.6667, 0.3333, 0.1819], ["N", 0.8333, 0.6667, 0.1819], ["N", 0.8333, 0.1667, 0.1819], ["Ga", 0.0, 0.5, 0.2241], ["Ga", 0.1667, 0.8333, 0.2241], ["Ga", 0.0, 0.0, 0.2241], ["Ga", 0.1667, 0.3333, 0.2241], ["Ga", 0.3333, 0.6667, 0.2241], ["Ga", 0.3333, 0.1667, 0.2241], ["Ga", 0.5, 0.5, 0.2241], ["Ga", 0.6667, 0.8333, 0.2241], ["Ga", 0.5, 0.0, 0.2241], ["Ga", 0.6667, 0.3333, 0.2241], ["Ga", 0.8333, 0.6667, 0.2241], ["Ga", 0.8333, 0.1667, 0.2241], ["N", 0.1667, 0.6667, 0.2379], ["N", 0.3333, 1.0, 0.2379], ["N", 0.1667, 0.1667, 0.2379], ["N", 0.3333, 0.5, 0.2379], ["N", 0.5, 0.8333, 0.2379], ["N", 0.5, 0.3333, 0.2379], ["N", 0.6667, 0.6667, 0.2379], ["N", 0.8333, 1.0, 0.2379], ["N", 0.6667, 0.1667, 0.2379], ["N", 0.8333, 0.5, 0.2379], ["N", 0.0, 0.8333, 0.2379], ["N", 1.0, 0.3333, 0.2379], ["H", 0.3333, 1.0, 0.2599], ["H", 0.1667, 0.1667, 0.2599], ["H", 0.3333, 0.5, 0.2599], ["H", 0.5, 0.8333, 0.2599], ["H", 0.6667, 0.6667, 0.2599], ["H", 0.6667, 0.1667, 0.2599], ["H", 0.8333, 0.5, 0.2599], ["H", 0.0, 0.8333, 0.2599], ["H", 1.0, 0.3333, 0.2599], ["O", 0.6899, 0.4836, 0.9135], ["O", 0.4352, 0.2725, 0.6953], ["O", 0.1503, 0.8537, 0.9633], ["O", 0.5499, 0.6254, 0.9025], ["O", 0.0458, 0.1409, 0.7624], ["O", 0.1355, 0.3253, 0.9644], ["O", 0.1254, 0.2583, 0.866], ["Ta", 0.664, 0.1647, 0.7815], ["Ta", 0.1951, 0.5728, 0.7834], ["O", 0.506, 0.0651, 0.7529], ["Y", 0.6421, 0.8465, 0.8852], ["O", 0.7736, 0.1841, 0.7495], ["Ta", 0.3311, 0.9588, 0.776], ["O", 0.0134, 0.886, 0.867], ["O", 0.196, 0.8871, 0.9086], ["O", 0.4282, 0.3528, 0.8871], ["O", 0.4957, 0.0081, 0.8022], ["O", 0.3977, 0.0107, 0.6941], ["O", 0.7319, 0.7171, 0.8602], ["O", 0.2236, 0.032, 0.7583], ["O", 0.3055, 0.4818, 0.8522], ["Ta", 0.4802, 0.1775, 0.6693], ["O", 0.6767, 0.2328, 0.8313], ["Y", 0.9905, 0.2677, 0.7291], ["O", 0.2046, 0.4676, 0.9152], ["O", 0.9232, 0.3051, 0.8596], ["O", 0.2102, 0.84, 0.6457], ["O", 0.9846, 0.1773, 0.9151], ["Ta", 0.8244, 0.9792, 0.6661], ["O", 0.7011, 0.3427, 0.9597], ["Ta", 0.1191, 0.4445, 0.8577], ["O", 0.7082, 0.0336, 0.9161], ["O", 0.5205, 0.5723, 0.6954], ["O", 0.7939, 0.8188, 0.6905], ["O", 0.1083, 0.5034, 0.8209], ["O", 0.9804, 0.4933, 0.6446], ["O", 0.9685, 0.959, 0.9632], ["Ta", 0.8399, 0.5035, 0.935], ["O", 0.7269, 0.457, 0.8597], ["Ta", 0.3517, 0.8397, 0.6705], ["Ta", 0.8785, 0.7567, 0.8325], ["O", 0.8068, 0.6075, 0.6453], ["O", 0.1097, 0.0421, 0.9182], ["O", 0.2571, 0.9898, 0.8097], ["O", 0.4768, 0.5453, 0.9584], ["O", 0.6693, 0.3363, 0.7846], ["O", 0.6707, 0.2487, 0.6894], ["O", 0.1145, 0.5861, 0.8793], ["O", 0.4516, 0.248, 0.83], ["O", 0.5257, 0.8696, 0.6856], ["O", 0.748, 0.5325, 0.6942], ["Ta", 0.1182, 0.7627, 0.8751], ["O", 0.5408, 0.1552, 0.9048], ["O", 0.7613, 0.5984, 0.8101], ["O", 0.2133, 0.6816, 0.6934], ["Ta", 0.0363, 0.3476, 0.9358], ["O", 0.9961, 0.6864, 0.8408], ["Ta", 0.1333, 0.5074, 0.6727], ["Y", 0.6235, 0.0571, 0.7118], ["O", 0.6869, 0.8706, 0.962], ["O", 0.988, 0.0197, 0.647], ["O", 0.8535, 0.3442, 0.9181], ["O", 0.9975, 0.4853, 0.9593], ["O", 0.4807, 0.0181, 0.644], ["O", 0.5232, 0.4789, 0.8399], ["O", 0.4528, 0.7769, 0.9119], ["Ta", 0.8042, 0.4355, 0.6711], ["O", 0.7903, 0.1132, 0.8034], ["O", 0.073, 0.4421, 0.7587], ["O", 0.9674, 0.6732, 0.9116], ["O", 0.3485, 0.1876, 0.9591], ["O", 0.1695, 0.3833, 0.6456], ["Ta", 0.6627, 0.1648, 0.9327], ["O", 0.8705, 0.6643, 0.9602], ["O", 0.2112, 0.2234, 0.8129], ["O", 0.8506, 0.8948, 0.9103], ["Ta", 0.6441, 0.4008, 0.8233], ["O", 0.9489, 0.4211, 0.6942], ["Y", 0.3443, 0.1529, 0.9158], ["O", 0.6504, 0.3233, 0.6429], ["Ta", 0.3214, 0.3113, 0.8479], ["O", 0.5199, 0.5155, 0.6434], ["O", 0.6095, 0.9953, 0.8578], ["Ta", 0.8391, 0.0005, 0.9413], ["O", 0.5432, 0.0519, 0.9612], ["Ta", 0.6744, 0.6455, 0.6725], ["Y", 0.4405, 0.0522, 0.8445], ["O", 0.8664, 0.0299, 0.8603], ["O", 0.9645, 0.9131, 0.8065], ["Ta", 0.7821, 0.1359, 0.8429], ["O", 0.353, 0.1999, 0.6437], ["O", 0.7818, 0.0957, 0.6428], ["O", 0.2448, 0.7658, 0.7727], ["O", 0.8503, 0.1747, 0.9611], ["Ta", 0.1205, 0.0707, 0.7871], ["Ta", 0.0384, 0.0654, 0.8816], ["Ta", 0.0373, 0.8497, 0.935], ["O", 0.2389, 0.1239, 0.8683], ["Ta", 0.606, 0.5206, 0.8801], ["O", 0.178, 0.4065, 0.6996], ["Ta", 0.3896, 0.6119, 0.9315], ["Y", 0.3509, 0.3873, 0.6742], ["O", 0.8424, 0.0878, 0.7], ["O", 0.2859, 0.846, 0.8582], ["O", 0.3084, 0.659, 0.6468], ["O", 0.3181, 0.6669, 0.9618], ["O", 0.6882, 0.8056, 0.6437], ["O", 0.3464, 0.5621, 0.7844]]}, "structure_after_r2scan": {"lattice_angstrom": [[9.567, 5.524, 0.0], [-9.567, 5.524, 0.0], [0.0, 0.0, 46.364]], "sites_fractional": [["Ga", 0.9964, 0.4975, 0.6039], ["Ga", 0.1701, 0.8333, 0.6069], ["Ga", 0.9995, 0.0004, 0.6062], ["Ga", 0.1646, 0.3371, 0.6064], ["Ga", 0.3296, 0.6621, 0.6063], ["Ga", 0.3331, 0.1678, 0.6043], ["Ga", 0.5031, 0.5005, 0.6044], ["Ga", 0.6666, 0.8273, 0.6043], ["Ga", 0.498, 0.0015, 0.605], ["Ga", 0.663, 0.3313, 0.6026], ["Ga", 0.8308, 0.6586, 0.6064], ["Ga", 0.8255, 0.1564, 0.6051], ["N", 0.1647, 0.6639, 0.5915], ["N", 0.3309, 0.0004, 0.5907], ["N", 0.1648, 0.1689, 0.5926], ["N", 0.3339, 0.4997, 0.5916], ["N", 0.4984, 0.8312, 0.5929], ["N", 0.4985, 0.3333, 0.59], ["N", 0.6695, 0.664, 0.5903], ["N", 0.8327, 0.9946, 0.5905], ["N", 0.6647, 0.1646, 0.5906], ["N", 0.8317, 0.4963, 0.5903], ["N", 0.9998, 0.831, 0.5939], ["N", 0.9941, 0.3276, 0.5921], ["Ga", 0.1668, 0.6669, 0.5495], ["Ga", 0.3328, 0.9999, 0.5492], ["Ga", 0.1662, 0.1672, 0.5499], ["Ga", 0.3335, 0.5002, 0.5496], ["Ga", 0.4996, 0.8329, 0.5499], ["Ga", 0.4996, 0.3336, 0.5486], ["Ga", 0.6675, 0.6663, 0.549], ["Ga", 0.8336, 0.9992, 0.5491], ["Ga", 0.6665, 0.1661, 0.5489], ["Ga", 0.8333, 0.5001, 0.5487], ["Ga", 0.0, 0.8329, 0.5505], ["Ga", 0.9992, 0.3322, 0.5497], ["N", 0.0, 0.5, 0.5353], ["N", 0.1667, 0.8333, 0.5353], ["N", 0.0, 0.0, 0.5353], ["N", 0.1667, 0.3333, 0.5353], ["N", 0.3333, 0.6667, 0.5353], ["N", 0.3333, 0.1667, 0.5353], ["N", 0.5, 0.5, 0.5353], ["N", 0.6667, 0.8333, 0.5353], ["N", 0.5, 0.0, 0.5353], ["N", 0.6667, 0.3333, 0.5353], ["N", 0.8333, 0.6667, 0.5353], ["N", 0.8333, 0.1667, 0.5353], ["Ga", 0.0, 0.5, 0.4931], ["Ga", 0.1667, 0.8333, 0.4931], ["Ga", 0.0, 0.0, 0.4931], ["Ga", 0.1667, 0.3333, 0.4931], ["Ga", 0.3333, 0.6667, 0.4931], ["Ga", 0.3333, 0.1667, 0.4931], ["Ga", 0.5, 0.5, 0.4931], ["Ga", 0.6667, 0.8333, 0.4931], ["Ga", 0.5, 0.0, 0.4931], ["Ga", 0.6667, 0.3333, 0.4931], ["Ga", 0.8333, 0.6667, 0.4931], ["Ga", 0.8333, 0.1667, 0.4931], ["N", 0.1667, 0.6667, 0.4793], ["N", 0.3333, 1.0, 0.4793], ["N", 0.1667, 0.1667, 0.4793], ["N", 0.3333, 0.5, 0.4793], ["N", 0.5, 0.8333, 0.4793], ["N", 0.5, 0.3333, 0.4793], ["N", 0.6667, 0.6667, 0.4793], ["N", 0.8333, 1.0, 0.4793], ["N", 0.6667, 0.1667, 0.4793], ["N", 0.8333, 0.5, 0.4793], ["N", 0.0, 0.8333, 0.4793], ["N", 1.0, 0.3333, 0.4793], ["Ga", 0.1667, 0.6667, 0.4371], ["Ga", 0.3333, 1.0, 0.4371], ["Ga", 0.1667, 0.1667, 0.4371], ["Ga", 0.3333, 0.5, 0.4371], ["Ga", 0.5, 0.8333, 0.4371], ["Ga", 0.5, 0.3333, 0.4371], ["Ga", 0.6667, 0.6667, 0.4371], ["Ga", 0.8333, 1.0, 0.4371], ["Ga", 0.6667, 0.1667, 0.4371], ["Ga", 0.8333, 0.5, 0.4371], ["Ga", 0.0, 0.8333, 0.4371], ["Ga", 1.0, 0.3333, 0.4371], ["N", 0.0, 0.5, 0.4233], ["N", 0.1667, 0.8333, 0.4233], ["N", 0.0, 0.0, 0.4233], ["N", 0.1667, 0.3333, 0.4233], ["N", 0.3333, 0.6667, 0.4233], ["N", 0.3333, 0.1667, 0.4233], ["N", 0.5, 0.5, 0.4233], ["N", 0.6667, 0.8333, 0.4233], ["N", 0.5, 0.0, 0.4233], ["N", 0.6667, 0.3333, 0.4233], ["N", 0.8333, 0.6667, 0.4233], ["N", 0.8333, 0.1667, 0.4233], ["Ga", 0.0, 0.5, 0.3811], ["Ga", 0.1667, 0.8333, 0.3811], ["Ga", 0.0, 0.0, 0.3811], ["Ga", 0.1667, 0.3333, 0.3811], ["Ga", 0.3333, 0.6667, 0.3811], ["Ga", 0.3333, 0.1667, 0.3811], ["Ga", 0.5, 0.5, 0.3811], ["Ga", 0.6667, 0.8333, 0.3811], ["Ga", 0.5, 0.0, 0.3811], ["Ga", 0.6667, 0.3333, 0.3811], ["Ga", 0.8333, 0.6667, 0.3811], ["Ga", 0.8333, 0.1667, 0.3811], ["N", 0.1667, 0.6667, 0.3673], ["N", 0.3333, 1.0, 0.3673], ["N", 0.1667, 0.1667, 0.3673], ["N", 0.3333, 0.5, 0.3673], ["N", 0.5, 0.8333, 0.3673], ["N", 0.5, 0.3333, 0.3673], ["N", 0.6667, 0.6667, 0.3673], ["N", 0.8333, 1.0, 0.3673], ["N", 0.6667, 0.1667, 0.3673], ["N", 0.8333, 0.5, 0.3673], ["N", 0.0, 0.8333, 0.3673], ["N", 1.0, 0.3333, 0.3673], ["H", 0.3333, 1.0, 0.3453], ["H", 0.1667, 0.1667, 0.3453], ["H", 0.3333, 0.5, 0.3453], ["H", 0.5, 0.8333, 0.3453], ["H", 0.6667, 0.6667, 0.3453], ["H", 0.6667, 0.1667, 0.3453], ["H", 0.8333, 0.5, 0.3453], ["H", 0.0, 0.8333, 0.3453], ["H", 1.0, 0.3333, 0.3453], ["Ga", 0.0028, 0.5013, 0.9997], ["Ga", 0.1693, 0.8372, 0.0024], ["Ga", 0.0009, 0.9979, 0.0024], ["Ga", 0.1668, 0.3328, 0.0029], ["Ga", 0.3318, 0.6669, 0.0006], ["Ga", 0.3365, 0.1704, 0.9969], ["Ga", 0.497, 0.5056, 0.9962], ["Ga", 0.6669, 0.8353, 0.0008], ["Ga", 0.5035, 0.0043, 0.9997], ["Ga", 0.6675, 0.3348, 0.9998], ["Ga", 0.8376, 0.6684, 0.0], ["Ga", 0.836, 0.1708, 0.0019], ["N", 0.1658, 0.6681, 0.014], ["N", 0.3377, 0.0047, 0.0134], ["N", 0.1687, 0.1653, 0.0138], ["N", 0.3337, 0.5012, 0.0143], ["N", 0.5, 0.8355, 0.0134], ["N", 0.5026, 0.3406, 0.0118], ["N", 0.6686, 0.6678, 0.0122], ["N", 0.835, 0.0028, 0.0146], ["N", 0.6692, 0.1703, 0.0143], ["N", 0.8354, 0.5009, 0.0134], ["N", 0.0002, 0.8325, 0.0153], ["N", 0.0006, 0.3365, 0.0151], ["Ga", 0.1663, 0.6663, 0.0561], ["Ga", 0.3347, 0.0017, 0.0556], ["Ga", 0.1678, 0.1663, 0.056], ["Ga", 0.3345, 0.5006, 0.056], ["Ga", 0.4999, 0.834, 0.0558], ["Ga", 0.5001, 0.3349, 0.0546], ["Ga", 0.6664, 0.6658, 0.0552], ["Ga", 0.8335, 0.0004, 0.0565], ["Ga", 0.6668, 0.1674, 0.0562], ["Ga", 0.8336, 0.4999, 0.0557], ["Ga", 0.9995, 0.8326, 0.0568], ["Ga", 0.9999, 0.3341, 0.0567], ["N", 0.0, 0.5, 0.0698], ["N", 0.1667, 0.8333, 0.0698], ["N", 0.0, 0.0, 0.0698], ["N", 0.1667, 0.3333, 0.0698], ["N", 0.3333, 0.6667, 0.0698], ["N", 0.3333, 0.1667, 0.0698], ["N", 0.5, 0.5, 0.0698], ["N", 0.6667, 0.8333, 0.0698], ["N", 0.5, 0.0, 0.0698], ["N", 0.6667, 0.3333, 0.0698], ["N", 0.8333, 0.6667, 0.0698], ["N", 0.8333, 0.1667, 0.0698], ["Ga", 0.0, 0.5, 0.112], ["Ga", 0.1667, 0.8333, 0.112], ["Ga", 0.0, 0.0, 0.112], ["Ga", 0.1667, 0.3333, 0.112], ["Ga", 0.3333, 0.6667, 0.112], ["Ga", 0.3333, 0.1667, 0.112], ["Ga", 0.5, 0.5, 0.112], ["Ga", 0.6667, 0.8333, 0.112], ["Ga", 0.5, 0.0, 0.112], ["Ga", 0.6667, 0.3333, 0.112], ["Ga", 0.8333, 0.6667, 0.112], ["Ga", 0.8333, 0.1667, 0.112], ["N", 0.1667, 0.6667, 0.1258], ["N", 0.3333, 1.0, 0.1258], ["N", 0.1667, 0.1667, 0.1258], ["N", 0.3333, 0.5, 0.1258], ["N", 0.5, 0.8333, 0.1258], ["N", 0.5, 0.3333, 0.1258], ["N", 0.6667, 0.6667, 0.1258], ["N", 0.8333, 1.0, 0.1258], ["N", 0.6667, 0.1667, 0.1258], ["N", 0.8333, 0.5, 0.1258], ["N", 0.0, 0.8333, 0.1258], ["N", 1.0, 0.3333, 0.1258], ["Ga", 0.1667, 0.6667, 0.168], ["Ga", 0.3333, 1.0, 0.168], ["Ga", 0.1667, 0.1667, 0.168], ["Ga", 0.3333, 0.5, 0.168], ["Ga", 0.5, 0.8333, 0.168], ["Ga", 0.5, 0.3333, 0.168], ["Ga", 0.6667, 0.6667, 0.168], ["Ga", 0.8333, 1.0, 0.168], ["Ga", 0.6667, 0.1667, 0.168], ["Ga", 0.8333, 0.5, 0.168], ["Ga", 0.0, 0.8333, 0.168], ["Ga", 1.0, 0.3333, 0.168], ["N", 0.0, 0.5, 0.1819], ["N", 0.1667, 0.8333, 0.1819], ["N", 0.0, 0.0, 0.1819], ["N", 0.1667, 0.3333, 0.1819], ["N", 0.3333, 0.6667, 0.1819], ["N", 0.3333, 0.1667, 0.1819], ["N", 0.5, 0.5, 0.1819], ["N", 0.6667, 0.8333, 0.1819], ["N", 0.5, 0.0, 0.1819], ["N", 0.6667, 0.3333, 0.1819], ["N", 0.8333, 0.6667, 0.1819], ["N", 0.8333, 0.1667, 0.1819], ["Ga", 0.0, 0.5, 0.2241], ["Ga", 0.1667, 0.8333, 0.2241], ["Ga", 0.0, 0.0, 0.2241], ["Ga", 0.1667, 0.3333, 0.2241], ["Ga", 0.3333, 0.6667, 0.2241], ["Ga", 0.3333, 0.1667, 0.2241], ["Ga", 0.5, 0.5, 0.2241], ["Ga", 0.6667, 0.8333, 0.2241], ["Ga", 0.5, 0.0, 0.2241], ["Ga", 0.6667, 0.3333, 0.2241], ["Ga", 0.8333, 0.6667, 0.2241], ["Ga", 0.8333, 0.1667, 0.2241], ["N", 0.1667, 0.6667, 0.2379], ["N", 0.3333, 1.0, 0.2379], ["N", 0.1667, 0.1667, 0.2379], ["N", 0.3333, 0.5, 0.2379], ["N", 0.5, 0.8333, 0.2379], ["N", 0.5, 0.3333, 0.2379], ["N", 0.6667, 0.6667, 0.2379], ["N", 0.8333, 1.0, 0.2379], ["N", 0.6667, 0.1667, 0.2379], ["N", 0.8333, 0.5, 0.2379], ["N", 0.0, 0.8333, 0.2379], ["N", 1.0, 0.3333, 0.2379], ["H", 0.3333, 1.0, 0.2599], ["H", 0.1667, 0.1667, 0.2599], ["H", 0.3333, 0.5, 0.2599], ["H", 0.5, 0.8333, 0.2599], ["H", 0.6667, 0.6667, 0.2599], ["H", 0.6667, 0.1667, 0.2599], ["H", 0.8333, 0.5, 0.2599], ["H", 0.0, 0.8333, 0.2599], ["H", 1.0, 0.3333, 0.2599], ["O", 0.6898, 0.4816, 0.9128], ["O", 0.4369, 0.2702, 0.6955], ["O", 0.1523, 0.8528, 0.9631], ["O", 0.5414, 0.6153, 0.9015], ["O", 0.0425, 0.1355, 0.7618], ["O", 0.1348, 0.322, 0.9641], ["O", 0.1222, 0.2509, 0.8658], ["Ta", 0.6576, 0.1573, 0.7809], ["Ta", 0.1817, 0.5628, 0.7811], ["O", 0.501, 0.0608, 0.7521], ["Y", 0.6389, 0.8407, 0.8847], ["O", 0.768, 0.1761, 0.7493], ["Ta", 0.3261, 0.9509, 0.7749], ["O", 0.0079, 0.8779, 0.8665], ["O", 0.1919, 0.881, 0.9079], ["O", 0.4254, 0.3442, 0.886], ["O", 0.4901, 0.9982, 0.8012], ["O", 0.394, 0.0054, 0.6938], ["O", 0.7266, 0.7088, 0.8596], ["O", 0.2151, 0.0208, 0.7572], ["O", 0.3011, 0.4723, 0.8504], ["Ta", 0.4794, 0.1737, 0.6693], ["O", 0.6733, 0.2253, 0.8296], ["Y", 0.9871, 0.2646, 0.7279], ["O", 0.2042, 0.4647, 0.9149], ["O", 0.9216, 0.2981, 0.8569], ["O", 0.2093, 0.8377, 0.6452], ["O", 0.9833, 0.1747, 0.9147], ["Ta", 0.8275, 0.9775, 0.6656], ["O", 0.6987, 0.339, 0.9594], ["Ta", 0.1162, 0.4385, 0.8564], ["O", 0.7064, 0.031, 0.9156], ["O", 0.5244, 0.5727, 0.6958], ["O", 0.7987, 0.8176, 0.6901], ["O", 0.1089, 0.5006, 0.8198], ["O", 0.9799, 0.4899, 0.6444], ["O", 0.9674, 0.9571, 0.9627], ["Ta", 0.8379, 0.4998, 0.9346], ["O", 0.7203, 0.4464, 0.8589], ["Ta", 0.3469, 0.835, 0.6704], ["Ta", 0.8743, 0.7496, 0.8317], ["O", 0.8073, 0.6051, 0.645], ["O", 0.1056, 0.0358, 0.9178], ["O", 0.254, 0.9837, 0.8087], ["O", 0.4782, 0.5425, 0.958], ["O", 0.6599, 0.3287, 0.7835], ["O", 0.6701, 0.2419, 0.6888], ["O", 0.1099, 0.5784, 0.8784], ["O", 0.4472, 0.2392, 0.8295], ["O", 0.5219, 0.8637, 0.6848], ["O", 0.7467, 0.5268, 0.694], ["Ta", 0.1126, 0.7546, 0.8743], ["O", 0.5392, 0.1518, 0.9048], ["O", 0.7569, 0.592, 0.8095], ["O", 0.2087, 0.6766, 0.6929], ["Ta", 0.0357, 0.3451, 0.9355], ["O", 0.9927, 0.6799, 0.8399], ["Ta", 0.1321, 0.5023, 0.6722], ["Y", 0.6214, 0.0488, 0.7112], ["O", 0.6851, 0.8668, 0.9615], ["O", 0.9908, 0.0185, 0.6465], ["O", 0.8519, 0.3408, 0.9177], ["O", 0.9963, 0.482, 0.959], ["O", 0.4803, 0.0152, 0.6439], ["O", 0.5188, 0.4718, 0.8387], ["O", 0.4516, 0.773, 0.9117], ["Ta", 0.8034, 0.4304, 0.6709], ["O", 0.782, 0.0997, 0.8026], ["O", 0.0455, 0.4363, 0.7579], ["O", 0.9666, 0.6671, 0.9114], ["O", 0.3468, 0.1815, 0.9586], ["O", 0.1713, 0.3807, 0.6455], ["Ta", 0.6605, 0.1611, 0.9327], ["O", 0.8706, 0.662, 0.9599], ["O", 0.208, 0.2153, 0.8121], ["O", 0.8473, 0.8929, 0.9096], ["Ta", 0.6385, 0.3934, 0.8222], ["O", 0.947, 0.4117, 0.6935], ["Y", 0.3408, 0.1474, 0.9152], ["O", 0.6506, 0.3209, 0.6427], ["Ta", 0.3155, 0.3011, 0.8469], ["O", 0.5214, 0.5147, 0.6436], ["O", 0.6044, 0.9879, 0.8573], ["Ta", 0.8371, 0.9981, 0.9408], ["O", 0.5408, 0.0463, 0.9609], ["Ta", 0.6772, 0.6437, 0.6725], ["Y", 0.435, 0.0429, 0.8434], ["O", 0.8632, 0.0226, 0.8594], ["O", 0.9588, 0.9037, 0.8052], ["Ta", 0.7771, 0.1269, 0.8417], ["O", 0.3546, 0.1979, 0.6436], ["O", 0.7852, 0.0949, 0.6426], ["O", 0.2409, 0.7585, 0.771], ["O", 0.8488, 0.1721, 0.9608], ["Ta", 0.1151, 0.062, 0.786], ["Ta", 0.0341, 0.0582, 0.8811], ["Ta", 0.0375, 0.845, 0.9349], ["O", 0.233, 0.1137, 0.8678], ["Ta", 0.6016, 0.5133, 0.8791], ["O", 0.177, 0.4019, 0.6998], ["Ta", 0.3888, 0.6085, 0.9313], ["Y", 0.3543, 0.3877, 0.6752], ["O", 0.84, 0.0836, 0.6998], ["O", 0.2791, 0.8374, 0.857], ["O", 0.306, 0.6556, 0.6465], ["O", 0.3158, 0.662, 0.9616], ["O", 0.6911, 0.8055, 0.6435], ["O", 0.3243, 0.5388, 0.7782]]}, "definitions": "The barrier for holes is the channel's valence edge less the insulator's, and that for electrons is the insulator's conduction edge less the channel's. By our own rule, the glass's valence edge passes over one filled level for every 20 anions, which in oxides usually puts it 0.2 to 0.7 eV under the highest, and with nitrogen can put it further. Its conduction edge passes over up to as many empty levels that are spread over fewer than ten atoms.", "run_times": ["r²SCAN and HSE06 on the channel's crystal (4 atoms): 11 s on 16 vCPUs (Intel Xeon).", "melt, quench and vibrations of the glass with PET-MAD, 6 runs (99 atoms): 1,159 to 2,492 s each on 4 vCPUs (AMD EPYC, Intel Xeon).", "r²SCAN relaxation of the glass in the DFT code, 6 runs (99 atoms): 208 to 518 s each on 16 vCPUs (AMD EPYC, Intel Xeon).", "levels of the glass in the DFT code, once with HSE06 and twice with dielectric-dependent PBE0, 6 runs (99 atoms): 199 to 825 s each on 16 vCPUs (AMD EPYC, Intel Xeon).", "melt and quench of the insulator on the channel with PET-MAD, 10 runs (276 atoms): 1,174 to 1,927 s each on 16 vCPUs (AMD EPYC).", "r²SCAN relaxation of the stack in the DFT code, 10 runs (366 atoms): 521 to 1,142 s each on 16 vCPUs (Intel Xeon)."]}